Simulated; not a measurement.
{"formula": "LuGaO3", "space_group": "P6_3cm", "property": "shifts of the vibrations at Γ with pressure", "method": {"name": "harmonic modes at Γ, from force constants by perturbation theory in r²SCAN, in cells with 2% less and more volume, with the shape and atoms relaxed", "program": "The DFT code, with our own scripts for the modes and their slopes", "known_error": "In our tests on 14 insulators without moments, half of 62 measured slopes, all under 10 cm⁻¹ per GPa, were met within 0.4, and nine in ten within 1.1."}, "notes": ["A Grüneisen parameter is −d ln ν/d ln V, and a slope is that times the frequency over the bulk modulus, both at zero pressure and 0 K.", "In our tests, two codes' Grüneisen parameters differed by up to 0.15 for lines above 170 cm⁻¹, and mostly by up to 0.4 for those from 90 to 150, and none under 90 was compared. For a line near 90 cm⁻¹ that pressure softens fast, they were −5.9 and −4.4.", "Polar modes are taken at their transverse frequencies.", "The remaining notes are on the crystal's structure and ground state.", "The gap in r²SCAN is typically 20 to 30% too narrow, by our tests."], "values": {"highest_mode_slope_cm-1_per_GPa": 4.3, "highest_mode_gruneisen_parameter": 1.1, "least_gruneisen_parameter_of_modes_from_50_cm-1": 0.3, "modes": [{"frequency_cm-1": 76, "symmetry": "E2", "allowed_in": "Raman", "gruneisen_parameter": 0.4, "slope_cm-1_per_GPa": 0.2, "kinetic_energy_and_motion": "Lu 91%"}, {"frequency_cm-1": 89, "symmetry": "A2", "allowed_in": "neither Raman nor infrared", "gruneisen_parameter": 1.3, "slope_cm-1_per_GPa": 0.6, "kinetic_energy_and_motion": "Lu 92%"}, {"frequency_cm-1": 90, "symmetry": "B1", "allowed_in": "neither Raman nor infrared", "gruneisen_parameter": 1.5, "slope_cm-1_per_GPa": 0.7, "kinetic_energy_and_motion": "Lu 95%"}, {"frequency_cm-1": 105, "symmetry": "B2", "allowed_in": "neither Raman nor infrared", "gruneisen_parameter": 1.7, "slope_cm-1_per_GPa": 1.0, "kinetic_energy_and_motion": "Lu 91%"}, {"frequency_cm-1": 117, "symmetry": "E2", "allowed_in": "Raman", "gruneisen_parameter": 0.3, "slope_cm-1_per_GPa": 0.2, "kinetic_energy_and_motion": "Ga 87%"}, {"frequency_cm-1": 118, "symmetry": "A1", "allowed_in": "Raman and infrared", "gruneisen_parameter": 1.8, "slope_cm-1_per_GPa": 1.2, "kinetic_energy_and_motion": "Lu 97%"}, {"frequency_cm-1": 129, "symmetry": "E1", "allowed_in": "Raman and infrared", "gruneisen_parameter": 0.7, "slope_cm-1_per_GPa": 0.5, "kinetic_energy_and_motion": "Ga 61%, Lu 33%"}, {"frequency_cm-1": 150, "symmetry": "B2", "allowed_in": "neither Raman nor infrared", "gruneisen_parameter": 1.5, "slope_cm-1_per_GPa": 1.2, "kinetic_energy_and_motion": "Lu 95%"}, {"frequency_cm-1": 157, "symmetry": "E2", "allowed_in": "Raman", "gruneisen_parameter": 1.1, "slope_cm-1_per_GPa": 0.9, "kinetic_energy_and_motion": "Lu 85%"}, {"frequency_cm-1": 159, "symmetry": "E1", "allowed_in": "Raman and infrared", "gruneisen_parameter": 1.1, "slope_cm-1_per_GPa": 1.0, "kinetic_energy_and_motion": "Lu 83%"}, {"frequency_cm-1": 166, "symmetry": "E1", "allowed_in": "Raman and infrared", "gruneisen_parameter": 1.5, "slope_cm-1_per_GPa": 1.4, "kinetic_energy_and_motion": "Lu 89%"}, {"frequency_cm-1": 166, "symmetry": "E2", "allowed_in": "Raman", "gruneisen_parameter": 1.6, "slope_cm-1_per_GPa": 1.4, "kinetic_energy_and_motion": "Lu 85%"}, {"frequency_cm-1": 201, "symmetry": "E1", "allowed_in": "Raman and infrared", "gruneisen_parameter": 1.82, "slope_cm-1_per_GPa": 2.0, "kinetic_energy_and_motion": "Ga 90%"}, {"frequency_cm-1": 202, "symmetry": "E2", "allowed_in": "Raman", "gruneisen_parameter": 1.78, "slope_cm-1_per_GPa": 2.0, "kinetic_energy_and_motion": "Ga 87%"}, {"frequency_cm-1": 204, "symmetry": "B2", "allowed_in": "neither Raman nor infrared", "gruneisen_parameter": 1.65, "slope_cm-1_per_GPa": 1.8, "kinetic_energy_and_motion": "Ga 74%, O 26%"}, {"frequency_cm-1": 222, "symmetry": "A1", "allowed_in": "Raman and infrared", "gruneisen_parameter": 2.17, "slope_cm-1_per_GPa": 2.6, "kinetic_energy_and_motion": "O 37%, Lu 32%, Ga 31%"}, {"frequency_cm-1": 255, "symmetry": "B1", "allowed_in": "neither Raman nor infrared", "gruneisen_parameter": 1.63, "slope_cm-1_per_GPa": 2.3, "kinetic_energy_and_motion": "O 76%, Ga 22%"}, {"frequency_cm-1": 257, "symmetry": "A2", "allowed_in": "neither Raman nor infrared", "gruneisen_parameter": 1.94, "slope_cm-1_per_GPa": 2.8, "kinetic_energy_and_motion": "Ga 82%"}, {"frequency_cm-1": 258, "symmetry": "A1", "allowed_in": "Raman and infrared", "gruneisen_parameter": 1.58, "slope_cm-1_per_GPa": 2.2, "kinetic_energy_and_motion": "Ga 80%, O 18%"}, {"frequency_cm-1": 259, "symmetry": "B2", "allowed_in": "neither Raman nor infrared", "gruneisen_parameter": 1.75, "slope_cm-1_per_GPa": 2.5, "kinetic_energy_and_motion": "Ga 79%"}, {"frequency_cm-1": 261, "symmetry": "E2", "allowed_in": "Raman", "gruneisen_parameter": 0.79, "slope_cm-1_per_GPa": 1.1, "kinetic_energy_and_motion": "Ga 75%"}, {"frequency_cm-1": 261, "symmetry": "E1", "allowed_in": "Raman and infrared", "gruneisen_parameter": 0.8, "slope_cm-1_per_GPa": 1.1, "kinetic_energy_and_motion": "Ga 75%"}, {"frequency_cm-1": 264, "symmetry": "B1", "allowed_in": "neither Raman nor infrared", "gruneisen_parameter": 1.86, "slope_cm-1_per_GPa": 2.7, "kinetic_energy_and_motion": "Ga 75%, O 22%"}, {"frequency_cm-1": 298, "symmetry": "A1", "allowed_in": "Raman and infrared", "gruneisen_parameter": 1.74, "slope_cm-1_per_GPa": 2.9, "kinetic_energy_and_motion": "O 80%"}, {"frequency_cm-1": 309, "symmetry": "A2", "allowed_in": "neither Raman nor infrared", "gruneisen_parameter": 1.32, "slope_cm-1_per_GPa": 2.2, "kinetic_energy_and_motion": "O 99%"}, {"frequency_cm-1": 328, "symmetry": "E1", "allowed_in": "Raman and infrared", "gruneisen_parameter": 2.25, "slope_cm-1_per_GPa": 4.1, "kinetic_energy_and_motion": "O 91%"}, {"frequency_cm-1": 331, "symmetry": "E1", "allowed_in": "Raman and infrared", "gruneisen_parameter": 2.25, "slope_cm-1_per_GPa": 4.1, "kinetic_energy_and_motion": "O 89%"}, {"frequency_cm-1": 336, "symmetry": "B2", "allowed_in": "neither Raman nor infrared", "gruneisen_parameter": 1.28, "slope_cm-1_per_GPa": 2.4, "kinetic_energy_and_motion": "O 94%"}, {"frequency_cm-1": 337, "symmetry": "E2", "allowed_in": "Raman", "gruneisen_parameter": 2.44, "slope_cm-1_per_GPa": 4.5, "kinetic_energy_and_motion": "O 94%"}, {"frequency_cm-1": 342, "symmetry": "E2", "allowed_in": "Raman", "gruneisen_parameter": 1.75, "slope_cm-1_per_GPa": 3.3, "kinetic_energy_and_motion": "O 94%"}, {"frequency_cm-1": 380, "symmetry": "E2", "allowed_in": "Raman", "gruneisen_parameter": 2.22, "slope_cm-1_per_GPa": 4.6, "kinetic_energy_and_motion": "O 99%; stretches Ga–O"}, {"frequency_cm-1": 389, "symmetry": "E1", "allowed_in": "Raman and infrared", "gruneisen_parameter": 2.21, "slope_cm-1_per_GPa": 4.7, "kinetic_energy_and_motion": "O 99%; stretches Ga–O"}, {"frequency_cm-1": 398, "symmetry": "E2", "allowed_in": "Raman", "gruneisen_parameter": 1.87, "slope_cm-1_per_GPa": 4.1, "kinetic_energy_and_motion": "O 92%; stretches Ga–O"}, {"frequency_cm-1": 398, "symmetry": "A2", "allowed_in": "neither Raman nor infrared", "gruneisen_parameter": 1.1, "slope_cm-1_per_GPa": 2.4, "kinetic_energy_and_motion": "O 89%"}, {"frequency_cm-1": 400, "symmetry": "A1", "allowed_in": "Raman and infrared", "gruneisen_parameter": 0.85, "slope_cm-1_per_GPa": 1.9, "kinetic_energy_and_motion": "O 56%, Ga 43%"}, {"frequency_cm-1": 402, "symmetry": "B2", "allowed_in": "neither Raman nor infrared", "gruneisen_parameter": 1.09, "slope_cm-1_per_GPa": 2.4, "kinetic_energy_and_motion": "O 90%"}, {"frequency_cm-1": 417, "symmetry": "E2", "allowed_in": "Raman", "gruneisen_parameter": 1.66, "slope_cm-1_per_GPa": 3.8, "kinetic_energy_and_motion": "O 96%"}, {"frequency_cm-1": 421, "symmetry": "E1", "allowed_in": "Raman and infrared", "gruneisen_parameter": 1.54, "slope_cm-1_per_GPa": 3.5, "kinetic_energy_and_motion": "O 98%"}, {"frequency_cm-1": 424, "symmetry": "E1", "allowed_in": "Raman and infrared", "gruneisen_parameter": 1.36, "slope_cm-1_per_GPa": 3.2, "kinetic_energy_and_motion": "O 98%"}, {"frequency_cm-1": 448, "symmetry": "B1", "allowed_in": "neither Raman nor infrared", "gruneisen_parameter": 1.09, "slope_cm-1_per_GPa": 2.7, "kinetic_energy_and_motion": "O 99%"}, {"frequency_cm-1": 465, "symmetry": "E1", "allowed_in": "Raman and infrared", "gruneisen_parameter": 1.9, "slope_cm-1_per_GPa": 4.8, "kinetic_energy_and_motion": "O 95%; stretches Ga–O"}, {"frequency_cm-1": 466, "symmetry": "A1", "allowed_in": "Raman and infrared", "gruneisen_parameter": 1.0, "slope_cm-1_per_GPa": 2.5, "kinetic_energy_and_motion": "O 98%"}, {"frequency_cm-1": 483, "symmetry": "E2", "allowed_in": "Raman", "gruneisen_parameter": 1.54, "slope_cm-1_per_GPa": 4.1, "kinetic_energy_and_motion": "O 97%; stretches Ga–O"}, {"frequency_cm-1": 493, "symmetry": "B2", "allowed_in": "neither Raman nor infrared", "gruneisen_parameter": 0.88, "slope_cm-1_per_GPa": 2.4, "kinetic_energy_and_motion": "O 89%"}, {"frequency_cm-1": 509, "symmetry": "A1", "allowed_in": "Raman and infrared", "gruneisen_parameter": 1.04, "slope_cm-1_per_GPa": 2.9, "kinetic_energy_and_motion": "O 97%"}, {"frequency_cm-1": 527, "symmetry": "B1", "allowed_in": "neither Raman nor infrared", "gruneisen_parameter": 0.93, "slope_cm-1_per_GPa": 2.7, "kinetic_energy_and_motion": "O 98%"}, {"frequency_cm-1": 534, "symmetry": "E2", "allowed_in": "Raman", "gruneisen_parameter": 1.46, "slope_cm-1_per_GPa": 4.3, "kinetic_energy_and_motion": "O 99%; stretches Ga–O"}, {"frequency_cm-1": 534, "symmetry": "E1", "allowed_in": "Raman and infrared", "gruneisen_parameter": 1.43, "slope_cm-1_per_GPa": 4.2, "kinetic_energy_and_motion": "O 100%; stretches Ga–O"}, {"frequency_cm-1": 540, "symmetry": "A2", "allowed_in": "neither Raman nor infrared", "gruneisen_parameter": 0.96, "slope_cm-1_per_GPa": 2.8, "kinetic_energy_and_motion": "O 100%"}, {"frequency_cm-1": 545, "symmetry": "B2", "allowed_in": "neither Raman nor infrared", "gruneisen_parameter": 1.0, "slope_cm-1_per_GPa": 3.0, "kinetic_energy_and_motion": "O 99%"}, {"frequency_cm-1": 600, "symmetry": "A1", "allowed_in": "Raman and infrared", "gruneisen_parameter": 1.4, "slope_cm-1_per_GPa": 4.6, "kinetic_energy_and_motion": "O 95%; stretches Ga–O"}, {"frequency_cm-1": 601, "symmetry": "E1", "allowed_in": "Raman and infrared", "gruneisen_parameter": 1.34, "slope_cm-1_per_GPa": 4.4, "kinetic_energy_and_motion": "O 90%; stretches Ga–O"}, {"frequency_cm-1": 603, "symmetry": "E2", "allowed_in": "Raman", "gruneisen_parameter": 1.34, "slope_cm-1_per_GPa": 4.4, "kinetic_energy_and_motion": "O 90%; stretches Ga–O"}, {"frequency_cm-1": 634, "symmetry": "E2", "allowed_in": "Raman", "gruneisen_parameter": 1.34, "slope_cm-1_per_GPa": 4.7, "kinetic_energy_and_motion": "O 100%; stretches Ga–O"}, {"frequency_cm-1": 635, "symmetry": "E1", "allowed_in": "Raman and infrared", "gruneisen_parameter": 1.34, "slope_cm-1_per_GPa": 4.7, "kinetic_energy_and_motion": "O 100%; stretches Ga–O"}, {"frequency_cm-1": 664, "symmetry": "B2", "allowed_in": "neither Raman nor infrared", "gruneisen_parameter": 1.17, "slope_cm-1_per_GPa": 4.3, "kinetic_energy_and_motion": "O 96%; stretches Ga–O"}, {"frequency_cm-1": 669, "symmetry": "A1", "allowed_in": "Raman and infrared", "gruneisen_parameter": 1.12, "slope_cm-1_per_GPa": 4.1, "kinetic_energy_and_motion": "O 100%; stretches Ga–O"}, {"frequency_cm-1": 720, "symmetry": "B2", "allowed_in": "neither Raman nor infrared", "gruneisen_parameter": 1.1, "slope_cm-1_per_GPa": 4.3, "kinetic_energy_and_motion": "O 85%; stretches Ga–O"}], "bulk_modulus_GPa": 182, "percent_change_of_axes_for_1_percent_of_volume": {"a": 0.41, "c": 0.18}}, "structure": {"cell": {"a": 5.933, "c": 11.615}, "sites": [["Lu", "2a", 0, 0, 0], ["Lu", "4b", "1/3", "2/3", 0.0426], ["Ga", "6c", 0.3342, 0, 0.2751], ["O", "2a", 0, 0, 0.2988], ["O", "4b", "1/3", "2/3", 0.2552], ["O", "6c", 0.3048, 0, 0.112], ["O", "6c", 0.3615, 0, 0.4369]], "relaxed_in": "r²SCAN", "starting_structure": "a calculated one from the Materials Project"}, "ground_state": {"method": "r²SCAN", "program": "dft", "energy_above_hull_meV_per_atom": 12, "magnetic_order": "none"}, "notes_on_the_results": {"notes": ["A separate calculation of its harmonic spectrum, by frozen waves, found no imaginary mode at its own wavevectors."]}, "run_times": {"this_property": ["r²SCAN relaxation in a fixed cell, 5 runs (30 atoms, 196 k-points): from 22 s (1 step) to 58 s (4 steps) on 16 vCPUs (AMD EPYC), summing to 3.5 min.", "r²SCAN DFPT Γ-point phonons with their ground state, 3 runs (30 atoms, 32 k-points): 60 to 90 s each on 16 vCPUs (AMD EPYC), summing to 3.6 min.", "Together these used 1.9 vCPU-hours."]}}